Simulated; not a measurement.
{"formula": "Ba2CaWN4", "space_group": "Pbca", "property": "electric field gradients and quadrupole couplings", "method": {"name": "r²SCAN", "program": "dft", "known_error": "In our tests on 74 crystals, 83 quadrupole couplings of various elements lay typically 10% from the measured ones, and within 25% four times in five, though small ones can be far off."}, "notes": ["The gradients are for atoms at rest. Vzz is the tensor's principal value of largest size. A coupling is the size of eQVzz/h, for the isotope's tabulated quadrupole moment Q (Stone, IAEA, INDC(NDS)-0833, 2021). A site's number counts its element's sites in the structure's order.", "Spin–orbit coupling is left out, which can move the gradients at and beside W. In our tests it moved some heavy elements' by next to nothing, and Bi's in Bi₂Se₃ by over half.", "We haven't compared a gradient at W with measurement, so the known error doesn't cover it.", "The remaining notes are on the crystal's structure and ground state.", "The gap in r²SCAN is typically 20 to 30% too narrow, by our tests."], "caution": "Some of these results are doubtful; see the notes after them.", "values": {"sites": {"Ba1": {"Vzz_1e21_V_per_m2": -10.7, "asymmetry": 0.46, "isotope": "137Ba", "quadrupole_coupling_size_MHz": 61.3, "highest_NQR_line_MHz": 31.7}, "Ba2": {"Vzz_1e21_V_per_m2": -8.5, "asymmetry": 0.48, "isotope": "137Ba", "quadrupole_coupling_size_MHz": 48.5, "highest_NQR_line_MHz": 25.2}, "Ca": {"Vzz_1e21_V_per_m2": 3.03, "asymmetry": 0.79, "isotope": "43Ca", "quadrupole_coupling_size_MHz": 2.99, "highest_NQR_line_MHz": 0.597}, "W": {"Vzz_1e21_V_per_m2": -10.2, "asymmetry": 0.62}, "N1": {"Vzz_1e21_V_per_m2": -1.77, "asymmetry": 0.18, "Vzz_axis": "at 26° to its shortest bond (to W)", "isotope": "14N", "quadrupole_coupling_size_MHz": 0.876, "highest_NQR_line_MHz": 0.696}, "N2": {"Vzz_1e21_V_per_m2": 1.7, "asymmetry": 0.9, "Vzz_axis": "at 90° to its shortest bond (to W)", "isotope": "14N", "quadrupole_coupling_size_MHz": 0.842, "highest_NQR_line_MHz": 0.821}, "N3": {"Vzz_1e21_V_per_m2": -2.3, "asymmetry": 0.74, "Vzz_axis": "at 18° to its shortest bond (to W)", "isotope": "14N", "quadrupole_coupling_size_MHz": 1.14, "highest_NQR_line_MHz": 1.06}, "N4": {"Vzz_1e21_V_per_m2": -2.45, "asymmetry": 0.55, "Vzz_axis": "towards a neighbouring W", "isotope": "14N", "quadrupole_coupling_size_MHz": 1.21, "highest_NQR_line_MHz": 1.07}}}, "structure": {"cell": {"a": 9.973, "b": 11.991, "c": 10.382}, "sites": [["Ba", "8c", 0.1188, 0.1439, 0.037], ["Ba", "8c", 0.1951, 0.617, 0.7383], ["Ca", "8c", 0.0351, 0.6041, 0.1163], ["W", "8c", 0.2177, 0.6223, 0.4062], ["N", "8c", 0.0879, 0.5316, 0.3278], ["N", "8c", 0.1317, 0.7267, 0.5127], ["N", "8c", 0.1688, 0.1963, 0.2916], ["N", "8c", 0.1716, 0.0319, 0.5076]], "relaxed_in": "r²SCAN", "starting_structure": "a guess, made by putting other elements into another crystal's structure, and relaxing or resizing it with learned potentials"}, "ground_state": {"method": "r²SCAN", "program": "dft", "energy_above_hull_meV_per_atom": 0, "magnetic_order": "none"}, "notes_on_the_results": {"notes": ["By Löwdin's projections, N1's p orbital along the axis of Vzz holds 1.42 electrons, and the two across it 1.38 each on average; N3's p orbital along the axis of Vzz holds 1.41 electrons, and the two across it 1.38 each on average; N4's p orbital along the axis of Vzz holds 1.41 electrons, and the two across it 1.39 each on average. These counts move charge from anions to cations, so they compare only between sites with like neighbours, and to about 0.03 electron. In our tests an imbalance of under 0.2 electron followed the gradient poorly.", "Where the asymmetry is near 1, Vzz's sign and axis say little."]}, "run_times": {"this_property": ["r²SCAN single point with electric field gradients (64 atoms, 36 k-points): 61 s on 16 vCPUs (Intel Xeon).", "r²SCAN single point (64 atoms, 36 k-points): 64 s on 16 vCPUs (Intel Xeon).", "Together these used 33 vCPU-minutes."]}}